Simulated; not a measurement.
{"formula": "Ce3Al", "space_group": "P2_1/m", "property": "electric field gradients and quadrupole couplings", "method": {"name": "r²SCAN", "program": "dft", "known_error": "In our tests on 74 crystals, none a known magnet or with a U, 83 quadrupole couplings lay typically 10% from the measured ones, but small ones can be far off, and in four salts with nearly degenerate d orbitals Fe's Mössbauer splittings were mostly 1.6 to 3 times too large."}, "notes": ["The gradients are for atoms at rest. Vzz is the tensor's principal value of largest size. A coupling is the size of eQVzz/h, for the isotope's tabulated quadrupole moment Q (Stone, IAEA, INDC(NDS)-0833, 2021). A site's number counts its element's sites in the structure's order.", "Spin–orbit coupling is left out, which can move the gradients at and beside Ce. In our tests it moved some heavy elements' by next to nothing, and Bi's in Bi₂Se₃ by over half.", "The gradients are those of the magnetic state, whose order, uneven filling of the orbitals or slight distortion can give a site a gradient or an asymmetry that the structure's symmetry forbids. Where it makes a site's atoms differ, the largest is given. An NQR line leaves out the hyperfine field of that order, which would split it.", "The remaining notes are on the crystal's structure and ground state.", "A real form can lie above another if it is made at high pressure or temperature. DFT can also misrank two forms, as r²SCAN puts rutile above anatase, and hcp Co above bcc.", "r²SCAN leaves the 4f electron of trivalent Ce at the Fermi level, which can make an insulator a metal. A partly filled 4f shell has several states in r²SCAN, and a calculation can end in one that is up to 0.1 eV per atom above the lowest.", "r²SCAN can give a metal moments that are too large, or that the real one lacks, and can choose the wrong order."], "caution": "Some of these results are doubtful; see the notes after them.", "structure": {"cell": {"a": 6.755, "b": 5.264, "c": 11.866, "beta": 91.08}, "sites": [["Ce", "2e", 0.0129, 0.25, 0.1747], ["Ce", "2e", 0.2252, 0.25, 0.4275], ["Ce", "2e", 0.2755, 0.25, 0.8962], ["Ce", "2e", 0.5023, 0.25, 0.7044], ["Ce", "2e", 0.7571, 0.25, 0.8952], ["Ce", "2e", 0.7726, 0.25, 0.4236], ["Al", "2e", 0.0047, 0.25, 0.6673], ["Al", "2e", 0.499, 0.25, 0.1561]], "relaxed_in": "r²SCAN", "starting_structure": "a calculated one from the Materials Project"}, "values": {"sites": {"Ce1": {"Vzz_1e21_V_per_m2": null}, "Ce2": {"Vzz_1e21_V_per_m2": null}, "Ce3": {"Vzz_1e21_V_per_m2": null}, "Ce4": {"Vzz_1e21_V_per_m2": null}, "Ce5": {"Vzz_1e21_V_per_m2": null}, "Ce6": {"Vzz_1e21_V_per_m2": null}, "Al1": {"Vzz_1e21_V_per_m2": 0.62, "asymmetry": 0.63, "Vzz_axis": "along a (towards a neighbouring Ce)", "isotope": "27Al", "quadrupole_coupling_size_MHz": 2.2, "highest_NQR_line_MHz": 0.619}, "Al2": {"Vzz_1e21_V_per_m2": 0.87, "asymmetry": 0.28, "Vzz_axis": "along c", "isotope": "27Al", "quadrupole_coupling_size_MHz": 3.09, "highest_NQR_line_MHz": 0.912}}}, "ground_state": {"method": "r²SCAN", "program": "dft", "energy_above_hull_meV_per_atom": 10, "magnetic_order": "ferromagnetic", "kind_of_order_is_decided_in_this_method": false}, "notes_on_the_results": {"notes": ["In 10²¹ V/m², Vzz comes out as −10.3 (asymmetry 0.27) at Ce1, −8.61 (asymmetry 0.72) at Ce2, +12.5 (asymmetry 0.44) at Ce3, +9.91 (asymmetry 0.35) at Ce4, +10.9 (asymmetry 0.83) at Ce5 and −11.0 (asymmetry 0.57) at Ce6. That isn't given as a value, since the f shell may be partly filled, and this calculation can't be relied on for which of its orbitals are filled.", "By Löwdin's projections, Al1's p orbital along the axis of Vzz holds 0.72 electrons, and the two across it 0.71 each on average; Al2's p orbital along the axis of Vzz holds 0.73 electrons, and the two across it 0.69 each on average. These counts move charge from anions to cations, so they compare only between sites with like neighbours, and to about 0.03 electron. In our tests an imbalance of under 0.2 electron followed the gradient poorly.", "Where the asymmetry is near 1, Vzz's sign and axis say little.", "The remaining notes are on the crystal's structure and ground state.", "The crystal lies 10 meV per atom above another structure of this formula, one from the Materials Project in space group Pm-3m.", "The magnetic order is undecided, since the lowest states are too close to rank with confidence."]}, "run_times": {"this_property": ["r²SCAN single point with electric field gradients, 2 runs (16 atoms, spin-polarised): 3.7 min (210 k-points) and 7.0 min (448 k-points) on 16 vCPUs (AMD EPYC).", "r²SCAN single point (16 atoms, 240 k-points, spin-polarised): 5.6 min on 16 vCPUs (AMD EPYC).", "Together these used 4.4 vCPU-hours."]}}